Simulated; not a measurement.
{"formula": "Rb2Te2", "space_group": "P-62m", "property": "piezoelectric response", "method": {"name": "r²SCAN+rVV10, from the Berry phases and stresses of strained cells, the Born charges and the vibrations at Γ, at 0 K, with the response to a field in r²SCAN", "program": "dft", "known_error": "In our tests of r²SCAN on three crystals like wurtzite, d₃₃ was 2 to 20% from the measured one, and a soft crystal's coefficients, or those whose electrons' and atoms' parts largely cancel, can be much further off."}, "notes": ["The coefficients are the independent ones of one domain, in Voigt's notation, with x along a and y in the plane of a and b. e is for a held strain, and d for a free crystal. Both change sign in the inverted crystal.", "The values leave out spin–orbit coupling.", "The remaining notes are on the crystal's structure and ground state.", "A real form can lie above another if it is made at high pressure or temperature. DFT can also misrank two forms, as r²SCAN puts rutile above anatase, and hcp Co above bcc.", "Without spin–orbit coupling, a narrow gap in r²SCAN+rVV10 of a compound of Sb, Te, Hg or Tl can be too wide as well as too narrow.", "With spin–orbit coupling a gap in r²SCAN+rVV10 is usually too narrow, so it needn't be nearer the real one than the gap without."], "caution": "Some of these results are doubtful; see the notes after them.", "values": {"largest_longitudinal_e_C_per_m2": 0.02, "largest_longitudinal_d_pC_per_N": 1.6, "largest_shear_d_pC_per_N": 3.3, "size_of_hydrostatic_d_pC_per_N": 0.0, "largest_longitudinal_g_mV_m_per_N": 40.1, "largest_thickness_coupling_k2_percent": 0.0, "largest_shear_thickness_coupling_k2_percent": 0.1, "largest_clamped_film_e31f_C_per_m2": 0.03, "largest_harvesting_figure_GPa": 0.02, "e_C_per_m2": {"e11": -0.02}, "d_pC_per_N": {"d11": -1.6}, "elastic_constants_GPa": {"C11": 23.6, "C12": 13.9, "C13": 8.1, "C33": 19.6, "C44": 8.3}}, "structure": {"cell": {"a": 9.911, "c": 6.579}, "sites": [["Rb", "3f", 0.3192, 0, 0], ["Rb", "3g", 0.6531, 0, 0.5], ["Te", "2e", 0, 0, 0.2876], ["Te", "4h", "1/3", "2/3", 0.2135]], "relaxed_in": "r²SCAN+rVV10", "starting_structure": "a calculated one from the Materials Project"}, "ground_state": {"method": "r²SCAN+rVV10", "program": "dft", "energy_above_hull_meV_per_atom": 31, "magnetic_order": "none"}, "notes_on_the_results": {"notes": ["The longitudinal e is largest in size along a, at −0.02 C/m². Of that, 0.00 comes from the electrons with the atoms held, and −0.02 from the atoms' shifts.", "A plate's most nearly longitudinal thickness vibration has a coupling k² of under 0.1%, however the plate is cut. A shear thickness vibration's k² is up to 0.1%, with the normal along the lattice's [1 −1 0]. Its motion is along (x, y, z) = (0.50, 0.87, 0.00), with an e of 0.02 C/m² in size and a stiffness at zero field of 4.8 GPa. The static permittivity along that normal is 4.6.", "In a film that its substrate holds in the plane, the transverse coefficient e₃₁,f, which is the charge on its faces for a stretch in the plane, is up to 0.03 C/m² in size, with the film's normal along a. The harvesting figure e₃₁,f²/ε is under 0.1 GPa.", "In size, the largest longitudinal d is 1.6 pC/N, along a. The largest voltage coefficient g of a plate with electrodes on its faces, which is d over the free crystal's permittivity, both along its normal, is 40.1 mV m/N, along a. The largest shear coefficient of any cut is 3.3 pC/N in size, with the field along the lattice's [1 −1 0], and the shear in a plane that contains the field. The crystal isn't polar, so an equal pressure on all sides gives no polarisation.", "No total e here reaches 0.1 C/m², and two programs' values can differ by 0.02 C/m², so e and the figures that follow from it are rough.", "The remaining notes are on the crystal's structure and ground state.", "The crystal lies 31 meV per atom above another structure of this formula, one from the Materials Project in space group Pbam."]}, "run_times": {"this_property": ["r²SCAN+rVV10 finite-difference Γ-point phonons with their ground state (12 atoms, 80 k-points): 6.8 min on 4 vCPUs (Intel Xeon Platinum 8488C).", "r²SCAN DFPT permittivity and Born charges with their ground state (12 atoms, 80 k-points, 175-point k-mesh for the density and further k-points of its own for the field's response): 5.7 min on 4 vCPUs (Intel Xeon 6975P-C).", "r²SCAN+rVV10 single point with Berry-phase polarisation, 5 runs (12 atoms, 80 k-points): 21 s to 2.9 min each on 4 vCPUs, summing to 4.7 min.", "Together these used 69 vCPU-minutes."]}}